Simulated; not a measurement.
{"formula": "PaTcH5", "space_group": "Immm", "property": "relaxed structure and formation energy", "method": {"name": "r²SCAN", "program": "dft", "known_error": "On compounds of Pa to Cm in our tests, with or without rVV10, it missed over 50 measured formation enthalpies by 0.07 to 0.08 eV per atom and 147 volumes by 2.2% on average. Its competing phases and elements may have used any of our builds. Put on one zero, their energies agreed within 0.13 meV per atom in nine of ten, but about one magnetic run in fifty ended in another state."}, "notes": ["A learned potential took the relaxation's first steps, and DFT finished it. No distortion of lower symmetry was looked for, except any that an order of spins or orbitals brings, so the crystal may be unstable against one.", "The values with spin–orbit coupling rest on a further run, with no atom moved and the spins started along c. All the others leave it out. With Pa to Cm we haven't tested the coupling's effect on the formation energy against measurement, and it can differ much between functionals and between programs.", "The hull is built from a list of measured and predicted phases of these elements, in the same method. Most of those were relaxed by a learned potential and then loosely by DFT, which in a few left the potential's cell as it was.", "In our tests the cohesive energies of 22 transition metals missed by 0.4 eV per atom on average, and a compound carries its elements' errors in proportion.", "In our tests the cohesive energies of Th to Cm missed by up to 1 eV per atom.", "The density takes Tc's mass number as 98.", "The states at the Fermi level are averaged over about 0.1 eV.", "The formation energy leaves out zero-point energy, which matters with so much hydrogen.", "A label such as H1 counts that element's sites, in the structure's order.", "The formation energy is relative to tetragonal Pa, hcp Tc and H₂ molecules.", "Our list of phases has no other structure of this formula, so none was compared.", "Few compounds of Pa have been made, so a missing competing phase is likelier than usual.", "A partly filled 5f shell has several states in r²SCAN, and a calculation can end in one that is up to 0.1 eV per atom above the lowest, with another gap and another ranking of the magnetic orders. In our tests, r²SCAN's volumes for metals with moments on uranium, plutonium or americium ran from 6% too small to 15% too large."], "caution": "Some of these results are doubtful; see the notes after them.", "structure": {"cell": {"a": 3.873, "b": 4.62, "c": 6.577}, "sites": [["Pa", "2a", 0, 0, 0], ["Tc", "2c", 0.5, 0.5, 0], ["H", "2d", 0.5, 0, 0.5], ["H", "8l", 0, 0.2803, 0.325]], "relaxed_in": "r²SCAN", "before_relaxation": {"source": "a calculated one from the Alexandria database", "space_group": "Immm", "cell": {"a": 3.882, "b": 4.593, "c": 6.492}, "sites": [["Pa", "2a", 0, 0, 0], ["Tc", "2c", 0.5, 0.5, 0], ["H", "2d", 0.5, 0, 0.5], ["H", "8l", 0, 0.2869, 0.3223]]}}, "values": {"formation_energy_eV_per_atom": -0.292, "energy_above_hull_meV_per_atom": 3, "cohesive_energy_eV_per_atom": 3.77, "band_gap_eV": 0.0, "states_at_fermi_level_per_eV_per_atom": 0.19, "unenhanced_sommerfeld_coefficient_mJ_per_K2_per_mol_of_atoms": 0.45, "density_g_per_cm3": 9.43, "volume_Å3_per_atom": 8.41, "magnetic_order": "antiferromagnetic", "kind_of_order_is_decided_in_this_method": true, "net_moment_μB_per_formula_unit": 0.0, "formation_energy_with_spin_orbit_eV_per_atom": -0.298, "band_gap_with_spin_orbit_eV": 0.0, "states_at_fermi_level_with_spin_orbit_per_eV_per_atom": 0.24, "dimensions_of_bonding": 3, "is_polar": false, "nearest_neighbours_Å": {"Tc–H": 1.73, "Pa–H": 2.31}, "neighbours": {"Pa": "14 H (2 at 2.31, 8 at 2.47 and 4 at 2.50 Å) and 6 Tc (4 at 3.01 and 2 at 3.29 Å)", "Tc": "6 H (4 at 1.73 and 2 at 1.94 Å) and 6 Pa (4 at 3.01 and 2 at 3.29 Å) [TcH₆ octahedron, uneven bonds, angles 83 to 97°]", "H1": "2 Tc at 1.94 Å (180° apart) and 2 Pa at 2.31 Å", "H2": "1 Tc at 1.73 Å and 3 Pa (2 at 2.47 and 1 at 2.50 Å)"}, "shortest_distances_of_other_pairs_Å": {"Pa–Pa": 3.87, "Tc–Tc": 3.87}, "lowest_mixture_of_other_formulas": [{"formula": "Pa4H15", "space_group": "I-43d", "share_of_atoms": 0.679, "formation_energy_eV_per_atom": -0.402, "structure_is_by_analogy": true}, {"formula": "Tc4H3", "space_group": "P2/m", "share_of_atoms": 0.25, "formation_energy_eV_per_atom": -0.088, "structure_is_from": "our own calculations"}, {"formula": "H2", "share_of_atoms": 0.071}], "energy_above_that_mixture_meV_per_atom": 3}, "notes_on_the_results": {"notes": ["Through its 14 H, Pa shares faces with 2 Pa and 4 Tc, edges with 8 Pa and 2 Tc, and corners with 2 Pa. Through its 6 H, Tc shares faces with 4 Pa, edges with 2 Pa, and corners with 2 Tc (Tc–H–Tc 180°).", "The moments on protactinium are the spins alone, without the orbital moment, which opposes the spin and is usually as large or larger. The real moments on protactinium, and their order, may be quite different, and in many such metals they vanish.", "Technetium and protactinium have no stable isotopes, so this crystal is radioactive.", "Only some starts reach its moments, and DFT often gives such a metal moments that the real one lacks, so this one's may not be real.", "It has no gap, as the valence and conduction bands overlap, by at least 0.33 eV. DFT can miss strong correlation in the 5f bands of protactinium, so the real states at the Fermi level may be quite different.", "With spin–orbit coupling it has no gap, as the valence and conduction bands overlap by at least 0.35 eV. Without it there is none, as they overlap by at least 0.33 eV. The two overlaps come from different k-points, so a change in them needn't all be the coupling's."]}, "run_times": {"relaxation_and_ground_state": ["The learned potential PET-MAD, first guess at the structure, which DFT may not use (7 atoms): 14 s on 4 vCPUs (Intel Xeon).", "r²SCAN single point, 6 runs: from 6 s (7 atoms, 576 k-points, light settings) to 15 s (14 atoms, 288 k-points, spin-polarised, light settings) on 4 vCPUs (Intel Xeon), summing to 59 s.", "r²SCAN single point, 4 runs (14 atoms, spin-polarised): from 9 s to 25 s (both of those: 288 k-points, light settings) on 16 vCPUs (Intel Xeon), summing to 64 s.", "r²SCAN relaxation (7 atoms, 640 k-points, 8 steps): 18 s on 4 vCPUs (Intel Xeon).", "r²SCAN relaxation (14 atoms, 375 k-points, spin-polarised, 6 steps): 26 s on 16 vCPUs (Intel Xeon).", "r²SCAN single point with band energies, 3 runs (14 atoms, 768 k-points, spin-polarised): from 28 s (bands at 51 k-points) to 57 s (bands at 530 k-points) on 16 vCPUs (Intel Xeon), summing to 2.1 min.", "r²SCAN single point with density of states (14 atoms, 196 k-points, 1,568-point k-mesh for the density of states, spin-polarised): 14 s on 16 vCPUs (Intel Xeon).", "r²SCAN+SOC single point with density of states (14 atoms, 196 k-points, 1,568-point k-mesh for the density of states): 63 s on 16 vCPUs (Intel Xeon).", "r²SCAN+SOC single point with band energies (14 atoms, 196 k-points, bands at 13 k-points): 23 s on 16 vCPUs (Intel Xeon).", "Together these used 90 vCPU-minutes."]}}